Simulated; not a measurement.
{"formula": "La2Pd9Bi", "space_group": "P4/mmm", "property": "plasma frequency and Fermi velocity", "method": {"name": "r²SCAN", "program": "The DFT code and BoltzTraP2 26.3.1", "known_error": "In our tests on 28 metals, its plasma frequencies missed the measured ones by 13% in the median and were mostly too high, most of all in the magnets Fe and FeSn, at 1.7 and 2.6 times the measured."}, "notes": ["BoltzTraP2 interpolated the bands from 612 irreducible k-points. The sums over the Fermi surface are at 300 K, without spin–orbit coupling. The plasma frequency is Drude's, unscreened. All electrons are taken to have one mean free path λ, which isn't calculated. Correlations that make electrons heavier are left out."], "structure": {"cell": {"a": 4.183, "c": 12.419}, "sites": [["La", "2g", 0, 0, 0.3314], ["Pd", "1c", 0.5, 0.5, 0], ["Pd", "2e", 0, 0.5, 0.5], ["Pd", "2h", 0.5, 0.5, 0.3262], ["Pd", "4i", 0, 0.5, 0.1594], ["Bi", "1a", 0, 0, 0]], "relaxed_in": "r²SCAN", "starting_structure": "a calculated one from the Alexandria database"}, "values": {"plasma_frequency_eV": 3.01, "rms_fermi_velocity_1e5_m_per_s": 5.07, "resistivity_times_mean_free_path_1e-16_ohm_m2": 29.6, "lowest_plasma_frequency_eV": 2.15, "highest_plasma_frequency_eV": 3.35, "resistivity_times_mean_free_path_along_best_axis_1e-16_ohm_m2": 24.3, "resistivity_times_mean_free_path_along_worst_axis_1e-16_ohm_m2": 53.1}, "ground_state": {"method": "r²SCAN", "program": "dft", "energy_above_hull_meV_per_atom": 35, "magnetic_order": "none"}, "notes_on_the_results": {"notes": ["The plasma frequency is 3.35 eV in the ab plane and 2.15 along c, with a root mean square of 3.01. On their own k-mesh, these sums have 0.24 states per eV and atom at the Fermi level.", "The resistivity times λ is 24.3 × 10⁻¹⁶ Ω m² in the ab plane and 53.1 along c, with a harmonic mean of 29.6.", "The remaining notes are on the crystal's structure and ground state.", "The crystal lies 35 meV per atom above another structure of this formula, one from our own calculations in space group Amm2."]}, "run_times": {"this_property": ["r²SCAN single point with band energies (12 atoms, 196 k-points, bands at 45 k-points): 19 s on 4 vCPUs (AMD EPYC).", "r²SCAN single point with band energies, 6 runs (12 atoms, 196 k-points): from 8 s (bands at 105 k-points) to 28 s (bands at 320 k-points) on 16 vCPUs (AMD EPYC), summing to 2.0 min.", "BoltzTraP2, band interpolation and Boltzmann transport, 4 runs (12 atoms, 4 bands): from 5 s (105 irreducible k-points) to 8 s (612 irreducible k-points) on 4 vCPUs (AMD EPYC), summing to 25 s.", "Together these used 36 vCPU-minutes."]}}